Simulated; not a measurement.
{"formula": "ThAu2Si2", "space_group": "I4/mmm", "property": "relaxed structure and formation energy", "method": {"name": "r²SCAN", "program": "our DFT code", "known_error": "On alloys and other crystals with few anions or none in our tests, it missed measured formation enthalpies by 0.05 eV per atom and volumes by 1.5% on average. Its competing phases and elements may have used one too. Put on one zero, their energies agreed within 0.13 meV per atom in nine of ten, but about one magnetic run in fifty ended in another state."}, "notes": ["The values with spin–orbit coupling rest on a further run, with no atom moved. All the others leave it out. In our tests on ThN and ThTe, the coupling raised the formation energy by 0.01 eV per atom in our DFT code, but by 0.06 and 0.03 in VASP.", "The hull is built from a list of measured and predicted phases of these elements, in the same method. Most of those were relaxed by a learned potential and then loosely by DFT, which in a few left the potential's cell as it was.", "In our tests the cohesive energies of 22 transition metals missed by 0.4 eV per atom on average, and a compound carries its elements' errors in proportion.", "In our tests the cohesive energies of Th to Cm missed by up to 1 eV per atom.", "The states at the Fermi level are averaged over about 0.1 eV.", "The formation energy is relative to fcc Th, fcc Au and diamond Si.", "Our list of phases has no other structure of this formula, so none was compared.", "Thorium has no stable isotope, so this crystal is radioactive."], "values": {"formation_energy_eV_per_atom": -0.574, "energy_above_hull_meV_per_atom": 2, "cohesive_energy_eV_per_atom": 5.0, "band_gap_eV": 0.0, "states_at_fermi_level_per_eV_per_atom": 0.3, "unenhanced_sommerfeld_coefficient_mJ_per_K2_per_mol_of_atoms": 0.7, "density_g_per_cm3": 11.83, "volume_Å3_per_atom": 19.15, "magnetic_order": "none", "formation_energy_with_spin_orbit_eV_per_atom": -0.594, "band_gap_with_spin_orbit_eV": 0.0, "states_at_fermi_level_with_spin_orbit_per_eV_per_atom": 0.29, "dimensions_of_bonding": 3, "is_polar": false, "nearest_neighbours_Å": {"Si–Si": 2.31, "Au–Si": 2.57, "Th–Si": 3.29}, "neighbours": {"Th": "8 Si at 3.29 Å and 8 Au at 3.33 Å [2 more Si at 3.89 Å]", "Au": "4 Si at 2.57 Å, 4 Au at 3.08 Å and 4 Th at 3.33 Å", "Si": "1 Si at 2.31 Å, 4 Au at 2.57 Å and 4 Th at 3.29 Å [1 more Th at 3.89 Å]"}, "lowest_mixture_of_other_formulas": [{"formula": "Th3Au4Si4", "space_group": "Immm", "share_of_atoms": 0.55, "formation_energy_eV_per_atom": -0.754, "structure_is_from": "Alexandria"}, {"formula": "ThAu4Si2", "space_group": "Cmmm", "share_of_atoms": 0.35, "formation_energy_eV_per_atom": -0.46, "structure_is_by_analogy": true}, {"formula": "Si", "share_of_atoms": 0.1}], "energy_above_that_mixture_meV_per_atom": 2}, "structure": {"cell": {"a": 4.355, "c": 10.098}, "sites": [["Th", "2a", 0, 0, 0], ["Au", "4d", 0, 0.5, 0.25], ["Si", "4e", 0, 0, 0.3855]], "relaxed_in": "r²SCAN", "before_relaxation": {"source": "a calculated one from the Materials Project", "space_group": "I4/mmm", "cell": {"a": 4.362, "c": 10.071}, "sites": [["Th", "2a", 0, 0, 0], ["Au", "4d", 0, 0.5, 0.25], ["Si", "4e", 0, 0, 0.3853]]}}, "notes_on_the_results": {"notes": ["DFT reaches this structure both by itself and after a learned potential has taken the relaxation's first steps. No distortion of lower symmetry was looked for, except any that an order of spins or orbitals brings, so the crystal may be unstable against one.", "No lower state came from starting with parallel or opposed spins.", "Its electrons could fill whole bands, but these overlap the next by at least 1.57 eV."]}, "run_times": {"relaxation_and_ground_state": ["The learned potential PET-MAD, first guess at the structure, which DFT may not use (5 atoms): 11 s on 4 vCPUs (AMD EPYC).", "Our DFT code, r²SCAN single point, 12 runs: from 6 s (5 atoms, 400 k-points, light settings) to 30 s (10 atoms, 216 k-points, spin-polarised, light settings) on 4 vCPUs (AMD EPYC), summing to 2.1 min.", "Our DFT code, r²SCAN single point (10 atoms, 256 k-points, spin-polarised, light settings): 13 s on 16 vCPUs (AMD EPYC).", "Our DFT code, r²SCAN relaxation, 5 runs (5 atoms): from 7 s (147 k-points, 2 steps) to 21 s (400 k-points, spin-polarised, 6 steps) on 4 vCPUs (AMD EPYC), summing to 65 s.", "Our DFT code, r²SCAN single point with band energies (5 atoms, 512 k-points, bands at 199 k-points): 18 s on 4 vCPUs (AMD EPYC).", "Our DFT code, r²SCAN single point with density of states (5 atoms, 243 k-points, 1,944-point k-mesh for the density of states): 11 s on 4 vCPUs (AMD EPYC).", "Our DFT code, r²SCAN+SOC single point with density of states (5 atoms, 243 k-points, 1,944-point k-mesh for the density of states): 10 s on 16 vCPUs (AMD EPYC).", "Together these used 22 vCPU-minutes."]}}